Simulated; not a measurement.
{"formula": "Mn2AsO6", "space_group": "P321", "property": "relaxed structure and formation energy", "method": {"name": "r²SCAN+U (U = 1.7 eV on Mn)", "program": "dft", "known_error": "On oxides and halides with a U in our tests, it missed measured formation enthalpies by 0.03 eV per atom and volumes by 1% on average. Its competing phases and elements may have used any of our builds. Put on one zero, their energies agreed within 0.13 meV per atom in nine of ten, but about one magnetic run in fifty ended in another state."}, "notes": ["A learned potential took the relaxation's first steps, and DFT finished it. No distortion of lower symmetry was looked for, except any that an order of spins or orbitals brings, so the crystal may be unstable against one.", "The hull is built from a list of measured and predicted phases of these elements, in the same method. Most of those were relaxed by a learned potential and then loosely by DFT, which in a few left the potential's cell as it was.", "The energies of the metals with a U, and of O₂, F₂ and Cl₂, each have a shift that is fitted to measured formation enthalpies.", "The states at the Fermi level are averaged over about 0.1 eV.", "A label such as Mn1 counts that element's sites, in the structure's order.", "The formation energy is relative to Mn's fitted energy, black As (not its usual form) and O₂'s fitted energy.", "Our list of phases has no other structure of this formula, so none was compared.", "r²SCAN+U can choose the wrong magnetic order, or give one to a crystal that really has none."], "caution": "Some of these results are doubtful; see the notes after them.", "structure": {"cell": {"a": 8.222, "c": 4.443}, "sites": [["Mn", "3e", 0.3555, 0, 0], ["Mn", "3f", 0.687, 0, 0.5], ["As", "1a", 0, 0, 0], ["As", "2d", "1/3", "2/3", 0.486], ["O", "6g", 0.098, 0.2147, 0.2261], ["O", "6g", 0.1187, 0.5799, 0.2582], ["O", "6g", 0.2255, 0.7718, 0.7078]], "relaxed_in": "r²SCAN+U (U = 1.7 eV on Mn)", "before_relaxation": {"source": "a calculated one from the Alexandria database", "space_group": "P321", "cell": {"a": 8.363, "c": 4.525}, "sites": [["Mn", "3e", 0.356, 0, 0], ["Mn", "3f", 0.6879, 0, 0.5], ["As", "1a", 0, 0, 0], ["As", "2d", "1/3", "2/3", 0.4869], ["O", "6g", 0.0961, 0.214, 0.2263], ["O", "6g", 0.1197, 0.5817, 0.2576], ["O", "6g", 0.226, 0.7723, 0.7087]]}}, "values": {"formation_energy_eV_per_atom": -1.724, "energy_above_hull_meV_per_atom": 16, "band_gap_eV": 0.0, "states_at_fermi_level_per_eV_per_atom": 0.05, "unenhanced_sommerfeld_coefficient_mJ_per_K2_per_mol_of_atoms": 0.12, "density_g_per_cm3": 5.38, "volume_Å3_per_atom": 9.63, "magnetic_order": "ferromagnetic", "kind_of_order_is_decided_in_this_method": false, "net_moment_μB_per_formula_unit": 7.0, "dimensions_of_bonding": 3, "is_polar": false, "nearest_neighbours_Å": {"As–O": 1.81, "Mn–O": 1.87}, "neighbours": {"Mn1": "6 O (2 at 1.97, 2 at 1.98 and 2 at 2.08 Å) [MnO₆ octahedron, angles 76 to 96°]", "Mn2": "6 O (2 at 1.87, 2 at 1.93 and 2 at 1.96 Å) [MnO₆ octahedron, angles 79 to 98°]", "As1 and As2": "6 O at 1.81 to 1.84 Å [AsO₆ octahedron, angles 83 to 93°]", "O1, O2 and O3": "1 As at 1.81 to 1.84 Å and 2 Mn at 1.87 to 2.08 Å"}, "shortest_distances_of_other_pairs_Å": {"Mn–Mn": 3.52}, "lowest_mixture_of_other_formulas": [{"formula": "MnAsO4", "space_group": "P2_1/c", "share_of_atoms": 0.667, "formation_energy_eV_per_atom": -1.692, "structure_is_from": "the Materials Project"}, {"formula": "MnO2", "space_group": "P4_2/mnm", "share_of_atoms": 0.333, "formation_energy_eV_per_atom": -1.836, "structure_is_from": "the Materials Project"}], "energy_above_that_mixture_meV_per_atom": 16, "lower_form_from_the_search_of_magnetic_orders": {"space_group": "C2", "cell": {"a": 14.424, "b": 8.116, "c": 4.439, "beta": 92.46}, "sites": [["Mn", "2a", 0, 0, 0], ["Mn", "2b", 0, 0.3358, 0.5], ["Mn", "4c", 0.1558, 0.7995, 0.5041], ["Mn", "4c", 0.1789, 0.4672, 0.0036], ["As", "2a", 0, 0.6408, 0], ["As", "4c", 0.166, 0.1422, 0.4918], ["O", "4c", 0.047, 0.8098, 0.233], ["O", "4c", 0.0549, 0.4882, 0.239], ["O", "4c", 0.058, 0.1659, 0.2637], ["O", "4c", 0.1084, 0.6349, 0.7879], ["O", "4c", 0.1157, 0.3061, 0.7161], ["O", "4c", 0.1162, 0.9818, 0.7166], ["O", "4c", 0.2056, 0.9704, 0.2699], ["O", "4c", 0.2247, 0.6424, 0.2846], ["O", "4c", 0.2291, 0.2914, 0.2609]]}}, "notes_on_the_results": {"notes": ["Another state ties with parallel spins, which are shown by convention.", "Through its 6 O, Mn1 shares an edge with 1 As, and corners with 6 Mn (Mn–O–Mn 128 to 129°) and 4 As. Through its 6 O, Mn2 shares edges with 2 As, and corners with 6 Mn (Mn–O–Mn 128 to 129°) and 2 As. Through its 6 O, each As shares edges with 3 Mn, and corners with 6 Mn.", "The search of magnetic orders also led to another form, with space group C2 and 9.61 Å³ per atom, which is 3 meV per atom lower. That form is ferromagnetic, with moments of up to 3.39 μB within atomic spheres.", "Neighbours in that form: Mn1 and Mn4 have 6 O at 1.93 to 2.14 Å [MnO₆ octahedron, angles 75 to 97°]. Mn2 and Mn3 have 6 O at 1.86 to 1.98 Å [MnO₆ octahedron, angles 78 to 99°]. As1 and As2 have 6 O at 1.79 to 1.86 Å [AsO₆ octahedron, angles 82 to 93°]. O1, O2, O3, O4, O5, O7, O8 and O9 have 1 As at 1.79 to 1.86 Å and 2 Mn at 1.89 to 2.12 Å. O6 has 1 As at 1.81 Å and 2 Mn at 1.86 and 2.14 Å. The shortest Mn–Mn distance is 3.44 Å.", "The other values and the later notes are of the crystal, and not of that form.", "The relaxed crystal is itself among the listed phases, one from Alexandria.", "The magnetic order is undecided, since the lowest states are too close to rank with confidence.", "Occupations of the d shells' natural orbitals, out of 1 for each spin, with U = 1.7 eV on Mn: Mn1, majority 0.99 × 3, 0.90, 0.52 and minority 0.22, 0.16, 0.07, 0.06, 0.05; Mn2, majority 0.99 × 3, 0.55, 0.53 and minority 0.30, 0.27, 0.11 × 2, 0.10.", "The electrons with a U may settle in several states, and this is the lowest that a search found in this cell.", "It has no gap, as the valence and conduction bands overlap, by at least 0.68 eV.", "The crystal comes out as a metal with its U, which suits insulators: a U favours moments, and an order of charges or orbitals that would open a gap can be missed."]}, "run_times": {"relaxation_and_ground_state": ["The learned potential PET-OMat, first guess at the structure, which DFT may not use (27 atoms): 10 s on 4 vCPUs (AMD EPYC).", "r²SCAN+U single point, 12 runs (27 atoms, 36 k-points, spin-polarised): from 31 s (light settings) to 2.1 min on 4 vCPUs, summing to 14 min.", "r²SCAN+U single point, 15 runs (spin-polarised): from 16 s (27 atoms, 128 k-points, light settings) to 5.7 min (54 atoms, 144 k-points) on 16 vCPUs (AMD EPYC), summing to 22 min.", "r²SCAN+U search for the lowest filling of the orbitals, 2 runs (27 atoms, 16 k-points, spin-polarised, light settings): 79 to 81 s each on 4 vCPUs.", "r²SCAN+U search for the lowest filling of the orbitals (54 atoms, 8 k-points, spin-polarised, light settings): 60 s on 16 vCPUs (AMD EPYC).", "r²SCAN+U relaxation, 4 runs (spin-polarised): from 30 s (27 atoms, 84 k-points, 7 steps) to 8.5 min (54 atoms, 48 k-points, 13 steps) on 16 vCPUs, summing to 17 min.", "r²SCAN+U single point, 7 runs (54 atoms, spin-polarised): from 41 s (3×3×3 k-mesh) to 3.2 min (144 k-points) on 16 vCPUs (AMD EPYC), summing to 8.2 min.", "r²SCAN+U relaxation, 2 runs (54 atoms, spin-polarised): 3.1 min (90 k-points, 2 steps) and 4.3 min (48 k-points, 8 steps) on 16 vCPUs (AMD EPYC).", "r²SCAN+U single point with band energies, 3 runs (27 atoms, 360 k-points, spin-polarised): from 49 s (bands at 13 k-points) to 1.9 min (bands at 138 k-points) on 16 vCPUs (AMD EPYC), summing to 3.6 min.", "Together these used 17 vCPU-hours."]}}